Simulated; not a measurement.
{"formula": "Sc3Ni2Rh", "space_group": "P4/mmm", "property": "Bader charges", "method": {"name": "r²SCAN, with Bader's analysis of the density", "program": "our DFT code", "known_error": "In our tests on over 100 crystals, our DFT code's and VASP's mean charges of an element differed by 0.01 e in the median, and by about 0.3 e at most, in perchlorates, where our DFT code's match a calculation with all the electrons."}, "notes": ["A Bader charge is not an oxidation state: in a salt it's usually smaller, and in an alloy it also counts how the atoms share the space.", "Our own script averages the atoms' charges, and gives any maximum of the density on a bond between two like atoms of a non-metal or metalloid to those atoms.", "Electrons between the atoms, as in an electride, count as an atom's unless the density has a maximum there."], "values": {"mean_charges_e": {"Sc": 1.51, "Ni": -1.45, "Rh": -1.63}, "mean_basin_volumes_Å3": {"Sc": 10.6, "Ni": 20.3, "Rh": 23.2}}, "structure": {"cell": {"a": 3.162, "c": 9.554}, "sites": [["Sc", "1a", 0, 0, 0], ["Sc", "2g", 0, 0, 0.3286], ["Ni", "2h", 0.5, 0.5, 0.1639], ["Rh", "1d", 0.5, 0.5, 0.5]], "relaxed_in": "r²SCAN", "starting_structure": "a calculated one from the Open Quantum Materials Database"}, "ground_state": {"method": "r²SCAN", "program": "our DFT code", "energy_above_hull_meV_per_atom": 6, "magnetic_order": "none"}, "run_times": {"this_property": ["Our DFT code, r²SCAN single point with Bader charges (6 atoms, 968 k-points): 14 s on 4 vCPUs (AMD EPYC)."]}}